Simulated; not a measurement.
{"formula": "Nb14PdPt", "space_group": "Cmmm", "property": "plasma frequency and Fermi velocity", "method": {"name": "r²SCAN", "program": "The DFT code and BoltzTraP2 26.3.1", "known_error": "In our tests on 28 metals, its plasma frequencies missed the measured ones by 13% in the median and were mostly too high, most of all in the magnets Fe and FeSn, at 1.7 and 2.6 times the measured."}, "notes": ["BoltzTraP2 interpolated the bands from 2316 irreducible k-points. The sums over the Fermi surface are at 300 K, without spin–orbit coupling. The plasma frequency is Drude's, unscreened. All electrons are taken to have one mean free path λ, which isn't calculated. Correlations that make electrons heavier are left out."], "structure": {"cell": {"a": 6.644, "b": 9.342, "c": 9.064}, "sites": [["Nb", "2a", 0, 0, 0], ["Nb", "2b", 0.5, 0, 0], ["Nb", "4e", 0.25, 0.25, 0], ["Nb", "4f", 0.25, 0.25, 0.5], ["Nb", "8n", 0, 0.2499, 0.2556], ["Nb", "8o", 0.2497, 0, 0.2522], ["Pd", "2c", 0.5, 0, 0.5], ["Pt", "2d", 0, 0, 0.5]], "relaxed_in": "r²SCAN", "starting_structure": "a calculated one from the Alexandria database"}, "values": {"plasma_frequency_eV": 4.88, "rms_fermi_velocity_1e5_m_per_s": 4.16, "resistivity_times_mean_free_path_1e-16_ohm_m2": 9.49, "lowest_plasma_frequency_eV": 4.04, "highest_plasma_frequency_eV": 5.51, "resistivity_times_mean_free_path_along_best_axis_1e-16_ohm_m2": 7.55, "resistivity_times_mean_free_path_along_worst_axis_1e-16_ohm_m2": 13.9}, "ground_state": {"method": "r²SCAN", "program": "dft", "energy_above_hull_meV_per_atom": 38, "magnetic_order": "none"}, "notes_on_the_results": {"notes": ["The plasma frequency is 5.51 eV along a, 4.97 along b and 4.04 along c, with a root mean square of 4.88. On their own k-mesh, these sums have 0.92 states per eV and atom at the Fermi level.", "The resistivity times λ is 7.55 × 10⁻¹⁶ Ω m² along a, 8.97 along b and 13.9 along c, with a harmonic mean of 9.49."]}, "run_times": {"this_property": ["r²SCAN single point with band energies, 12 runs (16 atoms, 144 k-points): from 10 s (bands at 60 k-points) to 55 s (bands at 772 k-points) on 16 vCPUs (AMD EPYC), summing to 7.4 min.", "BoltzTraP2, band interpolation and Boltzmann transport, 5 runs (16 atoms, 15 bands): from 4 s (140 irreducible k-points) to 43 s (2,316 irreducible k-points) on 4 vCPUs (Intel Xeon), summing to 66 s.", "Together these used 2.0 vCPU-hours."]}}